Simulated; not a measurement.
{"formula": "KNa2GaO3", "space_group": "Pnma", "property": "shifts of the vibrations at Γ with pressure", "method": {"name": "harmonic modes at Γ, from force constants by perturbation theory in r²SCAN, in cells with 2% less and more volume, with the shape and atoms relaxed", "program": "The DFT code, with our own scripts for the modes and their slopes", "known_error": "In our tests on 14 insulators without moments, half of 62 measured slopes, all under 10 cm⁻¹ per GPa, were met within 0.4, and nine in ten within 1.1."}, "notes": ["A Grüneisen parameter is −d ln ν/d ln V, and a slope is that times the frequency over the bulk modulus, both at zero pressure and 0 K.", "Under 50 cm⁻¹ neither a Grüneisen parameter nor a slope counts as a value, since a small error in the forces can change them much.", "In our tests, two codes' Grüneisen parameters differed by up to 0.15 for lines above 170 cm⁻¹, and mostly by up to 0.4 for those from 90 to 150, and none under 90 was compared. For a line near 90 cm⁻¹ that pressure softens fast, they were −5.9 and −4.4.", "Polar modes are taken at their transverse frequencies.", "The remaining notes are on the crystal's structure and ground state.", "The gap in r²SCAN is typically 20 to 30% too narrow, by our tests."], "structure": {"cell": {"a": 6.486, "b": 6.131, "c": 10.15}, "sites": [["K", "4c", 0.1592, 0.25, 0.4653], ["Na", "8d", 0.0108, 0.0095, 0.769], ["Ga", "4c", 0.169, 0.25, 0.0103], ["O", "4a", 0, 0, 0], ["O", "4c", 0.2799, 0.25, 0.1753], ["O", "4c", 0.3289, 0.25, 0.8623]], "relaxed_in": "r²SCAN", "starting_structure": "a calculated one from the Materials Project"}, "values": {"highest_mode_slope_cm-1_per_GPa": 11.0, "highest_mode_gruneisen_parameter": 0.92, "least_gruneisen_parameter_of_modes_from_50_cm-1": -0.2, "modes": [{"frequency_cm-1": 47, "symmetry": "Au", "allowed_in": "neither Raman nor infrared", "gruneisen_parameter": null, "slope_cm-1_per_GPa": null, "kinetic_energy_and_motion": "K 64%, O 21%"}, {"frequency_cm-1": 53, "symmetry": "B2u", "allowed_in": "infrared", "gruneisen_parameter": 1.6, "slope_cm-1_per_GPa": 1.4, "kinetic_energy_and_motion": "Na 38%, O 36%, K 26%"}, {"frequency_cm-1": 60, "symmetry": "Ag", "allowed_in": "Raman", "gruneisen_parameter": 7.5, "slope_cm-1_per_GPa": 7.2, "kinetic_energy_and_motion": "K 59%, O 20%"}, {"frequency_cm-1": 76, "symmetry": "B2g", "allowed_in": "Raman", "gruneisen_parameter": 3.9, "slope_cm-1_per_GPa": 4.7, "kinetic_energy_and_motion": "K 76%, Na 19%"}, {"frequency_cm-1": 78, "symmetry": "B1g", "allowed_in": "Raman", "gruneisen_parameter": 3.0, "slope_cm-1_per_GPa": 3.8, "kinetic_energy_and_motion": "Na 87%"}, {"frequency_cm-1": 81, "symmetry": "B1u", "allowed_in": "infrared", "gruneisen_parameter": 1.5, "slope_cm-1_per_GPa": 2.0, "kinetic_energy_and_motion": "Ga 45%, K 27%, O 26%"}, {"frequency_cm-1": 85, "symmetry": "B3u", "allowed_in": "infrared", "gruneisen_parameter": 3.5, "slope_cm-1_per_GPa": 4.8, "kinetic_energy_and_motion": "K 62%, O 24%"}, {"frequency_cm-1": 97, "symmetry": "B2u", "allowed_in": "infrared", "gruneisen_parameter": 2.1, "slope_cm-1_per_GPa": 3.3, "kinetic_energy_and_motion": "Na 70%, K 23%"}, {"frequency_cm-1": 105, "symmetry": "B1u", "allowed_in": "infrared", "gruneisen_parameter": 3.6, "slope_cm-1_per_GPa": 6.0, "kinetic_energy_and_motion": "K 73%, Ga 16%"}, {"frequency_cm-1": 112, "symmetry": "B3g", "allowed_in": "Raman", "gruneisen_parameter": 1.4, "slope_cm-1_per_GPa": 2.6, "kinetic_energy_and_motion": "K 74%, Na 23%"}, {"frequency_cm-1": 115, "symmetry": "B1g", "allowed_in": "Raman", "gruneisen_parameter": 1.0, "slope_cm-1_per_GPa": 1.9, "kinetic_energy_and_motion": "K 62%, Na 27%"}, {"frequency_cm-1": 116, "symmetry": "Au", "allowed_in": "neither Raman nor infrared", "gruneisen_parameter": 2.6, "slope_cm-1_per_GPa": 4.8, "kinetic_energy_and_motion": "Na 70%, O 23%"}, {"frequency_cm-1": 121, "symmetry": "B1g", "allowed_in": "Raman", "gruneisen_parameter": 1.3, "slope_cm-1_per_GPa": 2.4, "kinetic_energy_and_motion": "Na 52%, K 27%, O 20%"}, {"frequency_cm-1": 121, "symmetry": "B3g", "allowed_in": "Raman", "gruneisen_parameter": 2.5, "slope_cm-1_per_GPa": 4.9, "kinetic_energy_and_motion": "Na 73%, K 16%"}, {"frequency_cm-1": 122, "symmetry": "Ag", "allowed_in": "Raman", "gruneisen_parameter": 2.4, "slope_cm-1_per_GPa": 4.6, "kinetic_energy_and_motion": "Na 83%"}, {"frequency_cm-1": 126, "symmetry": "Au", "allowed_in": "neither Raman nor infrared", "gruneisen_parameter": 0.2, "slope_cm-1_per_GPa": 0.5, "kinetic_energy_and_motion": "Ga 49%, Na 30%"}, {"frequency_cm-1": 132, "symmetry": "B3u", "allowed_in": "infrared", "gruneisen_parameter": 0.9, "slope_cm-1_per_GPa": 2.0, "kinetic_energy_and_motion": "Na 30%, K 29%, Ga 27%"}, {"frequency_cm-1": 137, "symmetry": "Ag", "allowed_in": "Raman", "gruneisen_parameter": 1.5, "slope_cm-1_per_GPa": 3.2, "kinetic_energy_and_motion": "O 50%, K 30%"}, {"frequency_cm-1": 143, "symmetry": "B2g", "allowed_in": "Raman", "gruneisen_parameter": 1.5, "slope_cm-1_per_GPa": 3.5, "kinetic_energy_and_motion": "O 56%, Ga 38%"}, {"frequency_cm-1": 144, "symmetry": "B3u", "allowed_in": "infrared", "gruneisen_parameter": 2.4, "slope_cm-1_per_GPa": 5.5, "kinetic_energy_and_motion": "Ga 44%, Na 26%, O 24%"}, {"frequency_cm-1": 145, "symmetry": "B2u", "allowed_in": "infrared", "gruneisen_parameter": -0.2, "slope_cm-1_per_GPa": -0.5, "kinetic_energy_and_motion": "O 52%, Na 39%"}, {"frequency_cm-1": 165, "symmetry": "Ag", "allowed_in": "Raman", "gruneisen_parameter": 1.6, "slope_cm-1_per_GPa": 4.2, "kinetic_energy_and_motion": "K 77%"}, {"frequency_cm-1": 166, "symmetry": "B2g", "allowed_in": "Raman", "gruneisen_parameter": 1.3, "slope_cm-1_per_GPa": 3.4, "kinetic_energy_and_motion": "K 73%, Ga 21%"}, {"frequency_cm-1": 171, "symmetry": "B2g", "allowed_in": "Raman", "gruneisen_parameter": 1.64, "slope_cm-1_per_GPa": 4.5, "kinetic_energy_and_motion": "Na 48%, K 27%"}, {"frequency_cm-1": 171, "symmetry": "B3u", "allowed_in": "infrared", "gruneisen_parameter": 1.81, "slope_cm-1_per_GPa": 5.0, "kinetic_energy_and_motion": "O 58%, Na 27%"}, {"frequency_cm-1": 172, "symmetry": "B1u", "allowed_in": "infrared", "gruneisen_parameter": 1.61, "slope_cm-1_per_GPa": 4.4, "kinetic_energy_and_motion": "Na 47%, O 34%, K 17%"}, {"frequency_cm-1": 182, "symmetry": "B1u", "allowed_in": "infrared", "gruneisen_parameter": 0.69, "slope_cm-1_per_GPa": 2.0, "kinetic_energy_and_motion": "K 36%, O 26%, Ga 21%"}, {"frequency_cm-1": 183, "symmetry": "B2u", "allowed_in": "infrared", "gruneisen_parameter": 1.0, "slope_cm-1_per_GPa": 2.9, "kinetic_energy_and_motion": "Ga 29%, Na 25%, O 24%"}, {"frequency_cm-1": 184, "symmetry": "Au", "allowed_in": "neither Raman nor infrared", "gruneisen_parameter": 1.54, "slope_cm-1_per_GPa": 4.5, "kinetic_energy_and_motion": "O 71%, K 17%"}, {"frequency_cm-1": 189, "symmetry": "Ag", "allowed_in": "Raman", "gruneisen_parameter": 0.27, "slope_cm-1_per_GPa": 0.8, "kinetic_energy_and_motion": "Ga 38%, Na 35%, O 25%"}, {"frequency_cm-1": 194, "symmetry": "B3u", "allowed_in": "infrared", "gruneisen_parameter": 1.58, "slope_cm-1_per_GPa": 4.9, "kinetic_energy_and_motion": "K 59%, O 22%"}, {"frequency_cm-1": 199, "symmetry": "B3g", "allowed_in": "Raman", "gruneisen_parameter": 0.86, "slope_cm-1_per_GPa": 2.8, "kinetic_energy_and_motion": "Na 67%, Ga 17%, O 16%"}, {"frequency_cm-1": 202, "symmetry": "Au", "allowed_in": "neither Raman nor infrared", "gruneisen_parameter": 1.96, "slope_cm-1_per_GPa": 6.3, "kinetic_energy_and_motion": "O 59%, Na 30%"}, {"frequency_cm-1": 206, "symmetry": "Ag", "allowed_in": "Raman", "gruneisen_parameter": 1.12, "slope_cm-1_per_GPa": 3.7, "kinetic_energy_and_motion": "Ga 39%, Na 38%, O 17%"}, {"frequency_cm-1": 212, "symmetry": "B2u", "allowed_in": "infrared", "gruneisen_parameter": 1.73, "slope_cm-1_per_GPa": 5.9, "kinetic_energy_and_motion": "O 50%, Na 34%"}, {"frequency_cm-1": 212, "symmetry": "B3g", "allowed_in": "Raman", "gruneisen_parameter": 1.14, "slope_cm-1_per_GPa": 3.9, "kinetic_energy_and_motion": "Na 64%, Ga 17%"}, {"frequency_cm-1": 219, "symmetry": "B1u", "allowed_in": "infrared", "gruneisen_parameter": 1.31, "slope_cm-1_per_GPa": 4.6, "kinetic_energy_and_motion": "O 46%, Na 43%"}, {"frequency_cm-1": 219, "symmetry": "Au", "allowed_in": "neither Raman nor infrared", "gruneisen_parameter": 0.9, "slope_cm-1_per_GPa": 3.2, "kinetic_energy_and_motion": "Na 63%, O 34%"}, {"frequency_cm-1": 225, "symmetry": "B1g", "allowed_in": "Raman", "gruneisen_parameter": 1.61, "slope_cm-1_per_GPa": 5.8, "kinetic_energy_and_motion": "Na 90%"}, {"frequency_cm-1": 233, "symmetry": "Au", "allowed_in": "neither Raman nor infrared", "gruneisen_parameter": 1.74, "slope_cm-1_per_GPa": 6.5, "kinetic_energy_and_motion": "Na 72%, O 20%"}, {"frequency_cm-1": 240, "symmetry": "B2g", "allowed_in": "Raman", "gruneisen_parameter": 1.44, "slope_cm-1_per_GPa": 5.5, "kinetic_energy_and_motion": "Ga 41%, O 29%, Na 21%"}, {"frequency_cm-1": 242, "symmetry": "B3u", "allowed_in": "infrared", "gruneisen_parameter": 0.44, "slope_cm-1_per_GPa": 1.7, "kinetic_energy_and_motion": "O 48%, Ga 29%, Na 16%"}, {"frequency_cm-1": 245, "symmetry": "Ag", "allowed_in": "Raman", "gruneisen_parameter": 1.73, "slope_cm-1_per_GPa": 6.8, "kinetic_energy_and_motion": "O 53%, Na 41%"}, {"frequency_cm-1": 246, "symmetry": "B3u", "allowed_in": "infrared", "gruneisen_parameter": 1.11, "slope_cm-1_per_GPa": 4.4, "kinetic_energy_and_motion": "Na 73%, O 18%"}, {"frequency_cm-1": 250, "symmetry": "B1g", "allowed_in": "Raman", "gruneisen_parameter": 1.46, "slope_cm-1_per_GPa": 5.9, "kinetic_energy_and_motion": "Ga 56%, O 39%"}, {"frequency_cm-1": 255, "symmetry": "B2g", "allowed_in": "Raman", "gruneisen_parameter": 1.13, "slope_cm-1_per_GPa": 4.6, "kinetic_energy_and_motion": "Na 86%"}, {"frequency_cm-1": 256, "symmetry": "B3g", "allowed_in": "Raman", "gruneisen_parameter": 2.34, "slope_cm-1_per_GPa": 9.6, "kinetic_energy_and_motion": "O 48%, Na 47%"}, {"frequency_cm-1": 262, "symmetry": "B1u", "allowed_in": "infrared", "gruneisen_parameter": 1.78, "slope_cm-1_per_GPa": 7.5, "kinetic_energy_and_motion": "Na 58%, O 29%"}, {"frequency_cm-1": 266, "symmetry": "B2g", "allowed_in": "Raman", "gruneisen_parameter": 1.09, "slope_cm-1_per_GPa": 4.6, "kinetic_energy_and_motion": "Na 72%, Ga 18%"}, {"frequency_cm-1": 274, "symmetry": "B3u", "allowed_in": "infrared", "gruneisen_parameter": 1.4, "slope_cm-1_per_GPa": 6.1, "kinetic_energy_and_motion": "Na 61%, O 38%"}, {"frequency_cm-1": 276, "symmetry": "B2u", "allowed_in": "infrared", "gruneisen_parameter": 2.49, "slope_cm-1_per_GPa": 11.0, "kinetic_energy_and_motion": "Na 50%, O 49%"}, {"frequency_cm-1": 281, "symmetry": "B1u", "allowed_in": "infrared", "gruneisen_parameter": 0.38, "slope_cm-1_per_GPa": 1.7, "kinetic_energy_and_motion": "O 59%, Na 23%, Ga 15%"}, {"frequency_cm-1": 281, "symmetry": "B1g", "allowed_in": "Raman", "gruneisen_parameter": 2.39, "slope_cm-1_per_GPa": 10.7, "kinetic_energy_and_motion": "O 54%, Na 35%"}, {"frequency_cm-1": 287, "symmetry": "B3g", "allowed_in": "Raman", "gruneisen_parameter": 2.23, "slope_cm-1_per_GPa": 10.2, "kinetic_energy_and_motion": "O 75%, Na 20%"}, {"frequency_cm-1": 292, "symmetry": "B1u", "allowed_in": "infrared", "gruneisen_parameter": 1.85, "slope_cm-1_per_GPa": 8.6, "kinetic_energy_and_motion": "Na 61%, O 23%"}, {"frequency_cm-1": 302, "symmetry": "B2u", "allowed_in": "infrared", "gruneisen_parameter": 1.66, "slope_cm-1_per_GPa": 8.1, "kinetic_energy_and_motion": "O 68%, Na 20%"}, {"frequency_cm-1": 306, "symmetry": "B2g", "allowed_in": "Raman", "gruneisen_parameter": 0.87, "slope_cm-1_per_GPa": 4.3, "kinetic_energy_and_motion": "O 38%, Na 37%, Ga 24%"}, {"frequency_cm-1": 308, "symmetry": "Au", "allowed_in": "neither Raman nor infrared", "gruneisen_parameter": 1.35, "slope_cm-1_per_GPa": 6.7, "kinetic_energy_and_motion": "O 78%"}, {"frequency_cm-1": 310, "symmetry": "B3u", "allowed_in": "infrared", "gruneisen_parameter": 0.6, "slope_cm-1_per_GPa": 3.0, "kinetic_energy_and_motion": "O 73%, Na 19%"}, {"frequency_cm-1": 314, "symmetry": "Ag", "allowed_in": "Raman", "gruneisen_parameter": 1.0, "slope_cm-1_per_GPa": 5.0, "kinetic_energy_and_motion": "Na 47%, Ga 26%, O 22%"}, {"frequency_cm-1": 319, "symmetry": "Ag", "allowed_in": "Raman", "gruneisen_parameter": 0.87, "slope_cm-1_per_GPa": 4.4, "kinetic_energy_and_motion": "Na 33%, O 31%, Ga 31%"}, {"frequency_cm-1": 329, "symmetry": "B1u", "allowed_in": "infrared", "gruneisen_parameter": 0.74, "slope_cm-1_per_GPa": 3.9, "kinetic_energy_and_motion": "O 72%, Na 23%"}, {"frequency_cm-1": 337, "symmetry": "Au", "allowed_in": "neither Raman nor infrared", "gruneisen_parameter": 1.75, "slope_cm-1_per_GPa": 9.4, "kinetic_energy_and_motion": "O 87%"}, {"frequency_cm-1": 338, "symmetry": "B2g", "allowed_in": "Raman", "gruneisen_parameter": 0.77, "slope_cm-1_per_GPa": 4.2, "kinetic_energy_and_motion": "O 71%"}, {"frequency_cm-1": 341, "symmetry": "B3g", "allowed_in": "Raman", "gruneisen_parameter": 0.49, "slope_cm-1_per_GPa": 2.6, "kinetic_energy_and_motion": "Ga 56%, O 34%"}, {"frequency_cm-1": 355, "symmetry": "B2u", "allowed_in": "infrared", "gruneisen_parameter": 1.22, "slope_cm-1_per_GPa": 7.0, "kinetic_energy_and_motion": "O 98%"}, {"frequency_cm-1": 356, "symmetry": "B1u", "allowed_in": "infrared", "gruneisen_parameter": 0.9, "slope_cm-1_per_GPa": 5.1, "kinetic_energy_and_motion": "O 82%, Ga 18%"}, {"frequency_cm-1": 372, "symmetry": "B1g", "allowed_in": "Raman", "gruneisen_parameter": 0.84, "slope_cm-1_per_GPa": 5.0, "kinetic_energy_and_motion": "O 63%, Ga 30%"}, {"frequency_cm-1": 388, "symmetry": "B3u", "allowed_in": "infrared", "gruneisen_parameter": 1.2, "slope_cm-1_per_GPa": 7.4, "kinetic_energy_and_motion": "O 89%"}, {"frequency_cm-1": 601, "symmetry": "B1u", "allowed_in": "infrared", "gruneisen_parameter": 0.9, "slope_cm-1_per_GPa": 8.6, "kinetic_energy_and_motion": "O 90%; stretches Ga–O"}, {"frequency_cm-1": 604, "symmetry": "B3u", "allowed_in": "infrared", "gruneisen_parameter": 0.89, "slope_cm-1_per_GPa": 8.6, "kinetic_energy_and_motion": "O 91%; stretches Ga–O"}, {"frequency_cm-1": 639, "symmetry": "B2u", "allowed_in": "infrared", "gruneisen_parameter": 1.22, "slope_cm-1_per_GPa": 12.5, "kinetic_energy_and_motion": "O 93%; stretches Ga–O"}, {"frequency_cm-1": 640, "symmetry": "Au", "allowed_in": "neither Raman nor infrared", "gruneisen_parameter": 1.22, "slope_cm-1_per_GPa": 12.5, "kinetic_energy_and_motion": "O 93%; stretches Ga–O"}, {"frequency_cm-1": 643, "symmetry": "B1u", "allowed_in": "infrared", "gruneisen_parameter": 0.82, "slope_cm-1_per_GPa": 8.4, "kinetic_energy_and_motion": "O 82%, Ga 18%; stretches Ga–O"}, {"frequency_cm-1": 644, "symmetry": "B2g", "allowed_in": "Raman", "gruneisen_parameter": 0.82, "slope_cm-1_per_GPa": 8.4, "kinetic_energy_and_motion": "O 80%, Ga 19%; stretches Ga–O"}, {"frequency_cm-1": 644, "symmetry": "Ag", "allowed_in": "Raman", "gruneisen_parameter": 0.81, "slope_cm-1_per_GPa": 8.4, "kinetic_energy_and_motion": "O 80%, Ga 20%; stretches Ga–O"}, {"frequency_cm-1": 654, "symmetry": "Ag", "allowed_in": "Raman", "gruneisen_parameter": 0.65, "slope_cm-1_per_GPa": 6.8, "kinetic_energy_and_motion": "O 94%; stretches Ga–O"}, {"frequency_cm-1": 684, "symmetry": "B2g", "allowed_in": "Raman", "gruneisen_parameter": 0.7, "slope_cm-1_per_GPa": 7.7, "kinetic_energy_and_motion": "O 92%; stretches Ga–O"}, {"frequency_cm-1": 686, "symmetry": "B3u", "allowed_in": "infrared", "gruneisen_parameter": 0.67, "slope_cm-1_per_GPa": 7.4, "kinetic_energy_and_motion": "O 78%, Ga 21%; stretches Ga–O"}, {"frequency_cm-1": 750, "symmetry": "B1u", "allowed_in": "infrared", "gruneisen_parameter": 0.91, "slope_cm-1_per_GPa": 11.0, "kinetic_energy_and_motion": "O 98%; stretches Ga–O"}, {"frequency_cm-1": 750, "symmetry": "B3u", "allowed_in": "infrared", "gruneisen_parameter": 0.92, "slope_cm-1_per_GPa": 11.0, "kinetic_energy_and_motion": "O 98%; stretches Ga–O"}], "bulk_modulus_GPa": 62, "percent_change_of_axes_for_1_percent_of_volume": {"a": 0.3, "b": 0.26, "c": 0.45}}, "ground_state": {"method": "r²SCAN", "program": "dft", "energy_above_hull_meV_per_atom": 0, "magnetic_order": "none"}, "notes_on_the_results": {"notes": ["A separate calculation of its harmonic spectrum, by frozen waves, found no imaginary mode at its own wavevectors."]}, "run_times": {"this_property": ["r²SCAN relaxation in a fixed cell, 6 runs (28 atoms, 90 k-points): from 23 s (3 steps) to 57 s (4 steps) on 16 vCPUs (Intel Xeon), summing to 3.5 min.", "r²SCAN DFPT Γ-point phonons with their ground state, 3 runs (28 atoms, 24 k-points): 79 s to 2.0 min each on 16 vCPUs (Intel Xeon), summing to 4.7 min.", "Together these used 2.2 vCPU-hours."]}}